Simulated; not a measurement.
{"formula": "Y2PtSi3", "space_group": "Imm2", "property": "optical response and colour of a metal", "method": {"name": "r²SCAN", "program": "dft", "known_error": "In our tests on 21 metals, its reflectance near 633 nm missed the measured one by 4 percentage points in the median, but by 19 to 28 in copper, TiN and AuAl₂, and in an earlier test by 38 in VN."}, "notes": ["The spectrum is that of independent particles, without local fields or spin–orbit coupling. The free electrons' damping isn't calculated, but taken as 0.1 eV. The transitions between bands are smeared by 0.1 eV, and their lifetimes, which would smooth peaks and dips, are left out.", "A reflectance is a flat surface's at normal incidence, and the colour is that of its mirror reflection in daylight. They and ε are means over polarisations. The film is free-standing and has that mean ε, and the sunlight is AM1.5G. The sphere is far smaller than the wavelength, and a value for a range is a mean over photon energy.", "The lowest plasmon is taken as the first energy at which ε₁ rises through zero with an ε₂ under 2, or under 5 if that zero is sharp. The strongest peak of energy loss can lie far higher. Over 8 eV ε₁ often grazes zero, so the plasmon can be many eV wide, and another zero could have counted. Its energy hasn't been tested against measurement."], "values": {"unscreened_plasma_energy_of_free_electrons_eV": 3.77, "least_unscreened_plasma_energy_over_polarisations_eV": 3.45, "polarisation_of_plasmon_and_onset": "along a", "lowest_plasmon_eV": 15.18, "interband_onset_eV": null, "reflectance_percent": {"450 nm": 48, "550 nm": 47, "633 nm": 47, "650 nm": 48}, "permittivity_at_633_nm": {"ε1": 2.2, "ε2": 13}, "interband_ε2": {"0.5 eV": 41, "0.75 eV": 28, "1 eV": 30, "1.25 eV": 24, "1.5 eV": 22, "2 eV": 13, "3 eV": 13, "5 eV": 9.5}, "colour_CIELAB": {"L*": 74, "a*": -1, "b*": -1, "C*": 1}, "sunlight_absorbed_by_an_opaque_piece_percent": 47, "daylight_through_a_10_nm_film_percent": 28, "width_of_hyperbolic_range_eV": 0.0, "absorption_of_a_small_sphere_in_water_um2_per_um3": {"400 to 700 nm": 15, "700 to 1350 nm": 6.1}, "mean_interband_ε2_from_800_to_2500_nm": 28}, "structure": {"cell": {"a": 4.004, "b": 4.12, "c": 14.15}, "sites": [["Y", "2a", 0, 0, 0], ["Y", "2b", 0, 0.5, 0.2563], ["Pt", "2a", 0, 0, 0.5869], ["Si", "2a", 0, 0, 0.4225], ["Si", "2b", 0, 0.5, 0.6688], ["Si", "2b", 0, 0.5, 0.8332]], "relaxed_in": "r²SCAN", "starting_structure": "a guess, made by putting other elements into another crystal's structure, and relaxing or resizing it with learned potentials"}, "ground_state": {"method": "r²SCAN", "program": "dft", "energy_above_hull_meV_per_atom": 63, "magnetic_order": "none"}, "notes_on_the_results": {"notes": ["The free electrons' plasma energy is 3.77 eV (4.2 along a, 3.6 along b and 3.4 along c). The plasmon is given for light polarised along a, where the crystal conducts best. That polarisation's ε₁ first rises through zero at 2.22 eV, but with an ε₂ of 12 that is too damped to count as a plasmon. The lowest zero that is sharp, or has little loss, is the plasmon at 15.18 eV.", "Up to 8 eV, the mean ε₂ of the transitions between bands has a local peak of 18 at 2.4 eV. For light polarised along a, the ε₂ of the transitions between bands is already over 1 at 0.3 eV, the lowest energy that is looked at, so no onset is given. A clear window, in which it stays under 1 just above the plasmon, is looked for only where the plasmon lies under 5 eV.", "At 633 nm, by axis, ε is −6.0 + 13i along a, 7.9 + 11i along b and 4.9 + 16i along c. Depending on the polarisation, it reflects 58% along a, 37% along b and 46% along c, a contrast of 21 points.", "The absorption of a small sphere of it in water has no strong, clear peak between 0.5 and 5 eV, but rises to 53 μm² per μm³ by 5 eV. The sphere's plasmon needs ε₁ near −3.5 and a small ε₂.", "From 2.77 eV to 4.55 eV, ε₁ is negative for one polarisation and positive for another, and that is the widest of several such stretches. But to count as hyperbolic it has to be larger in size than ε₂ in both, and no such range is 0.05 eV wide. Within that stretch it comes nearest at 3.84 eV, where ε is −1.7 + 8.4i along a, 3.4 + 11i along b and 0.13 + 15i along c.", "The remaining notes are on the crystal's structure and ground state.", "The crystal lies 63 meV per atom above another structure of this formula, one built by analogy with a form of Y₂PdSi₃, in space group P6/mmm."]}, "run_times": {"this_property": ["r²SCAN single point with independent-particle optics (6 atoms, 512 k-points, 77 bands, k·p interpolation between the k-points): 56 s on 4 vCPUs (Intel Xeon)."]}}